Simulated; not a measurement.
{"step": "Mo(CH2CHCH2)Cp(CO)2* → Mo(CH2CHCH2)Cp(CO)* + CO*", "covered_by": "NH*, 8 in the cell, or 4.6 a nm²", "abbreviations": {"Cp": "cyclopentadienyl, C5H5"}, "face": "Mo(110)", "about": "Part of a network of reactions for the thermal atomic layer deposition of Mo on itself. The slab was cut from the crystal at rev-vdW-DF2's lattice (a = 3.149 Å), and is 6.7 Å thick, with its lowest 50% of atoms held. In rev-vdW-DF2's tests of this slab with Cl, CO and an adatom, a finer k-mesh than the energies' moved an energy of adsorption by up to 0.03 eV (1.5%), a wider cell (where the site was the same) by 0.02 eV (0.8%), and more held layers by 0.02 eV (0.9%), where the percentages are of those energies' mean size. ", "method": "Plane-wave PAW DFT in our DFT code. rev-vdW-DF2 made the structures and vibrations, from starts that learned potentials proposed, and r²SCAN+rVV10, optB88-vdW and RPBE are single points on those structures. optB88-vdW is close kin to rev-vdW-DF2, so their agreement shows little. RPBE has no dispersion, so it binds large fragments too weakly, to the slab and to each other. A star marks what is adsorbed. Energies are electronic, with no zero-point energy unless they say so. PET-MAD ran with D3 dispersion. The slab is Mo100, with its lowest 50 atoms held, in a cell of 1.75 nm² by 25 Å, with a dipole correction. Its k-mesh is 2×2 shifted for structures and 3×3 for energies, which are extrapolated from a Gaussian smearing of 0.2 eV. Each energy had a search for lower electronic states. rev-vdW-DF2's also tested for a magnet, and the other methods have spin only where it found one. In a bond or a structure the slab's atoms are marked (s) and the layer's (l), and z is from the slab's highest atom under the layer alone. Atoms count as bonded within 1.22 times the sum of their covalent radii plus 0.1 Å, and hollows of different stacking aren't told apart. Wavenumbers are with the slab held still, so by the reduced mass the stretch of a bond to one of its atoms is too low, by up to about half where that atom is much the lighter. The layer is held still too, so the stretch of a heavy atom's bond to one of its light atoms can be several times too low. The layer's copies are spectators, and whatever the equation names is added to them. Every structure has that same count, which stay whole on the slab but are arranged anew, and its energy is taken against the layer alone, as its own search arranged it, which needn't be the lowest way. What is added can squeeze the spectators into the rest of a small cell, which can cost more than on a wide face at this coverage. Only a metal atom that is added, bare or in a complex, may bond to spectators, and not if one of its ligands is their like. Any other bond to one counts as another species, and so as another step. Whether such a layer would form, or last at a process's temperature, isn't tested here. Each reactant and product is at its lowest found, in a cell of its own with the whole layer. But Mo(CH2CHCH2)Cp(CO)2* was sought by landing the free molecule, so a lower form may lie behind a barrier. A path may pass through such a form, and the values still count from the given one.", "the_layer_alone_in_rev-vdW-DF2": {"copies_by_their_bonds": {"N to 3 Mo": 6, "N to 4 Mo": 2}}, "search": "The learned potential PET-MAD began 18 scans and 40 guesses with the bonds half made, tried tops in 80 further arrangements of the spectators, and refined the lowest. DFT tried 3 of its lowest paths, and a lower one may exist. Moves between sites, of the spectators too, are taken to be faster than the step.", "known_errors": ["Against 15 barriers of small molecules on Ru, Rh, Ir and NiAl, derived from measurements (three are those of functionals that match molecular beams, one of them RPBE), the mean absolute error was 0.41 eV (46% of the mean size) in rev-vdW-DF2, 0.50 (55%) in r²SCAN+rVV10, 0.35 (39%) in optB88-vdW and 0.16 (18%) in RPBE. On average rev-vdW-DF2 put the 7 from the gas 0.56 eV (77%) too low, the 5 splittings on the surface 0.29 eV (31%) too low and the 3 recombinations 0.28 eV (22%) too high. In rev-vdW-DF2, 29 differences between them of over 0.2 eV (0.87 on average) were 58% off, and 86% had the right sign. So rev-vdW-DF2 missed our pass mark (0.2 eV and 25%, with differences under 50% off and 85% right in sign). RPBE met it. Trends between faces are barely tested. No measured case had a halogen, a precursor or a large ligand, or was on Mo or a silicide.", "In all 26 whole reactions that were checked against tabulated enthalpies (of metal halides, carbonyls and RuO₄), all four methods put the way from the gaseous precursor to the film too far uphill, by a mean 1.6 to 1.9 eV a molecule (47% to 57% of the mean size). Their spread doesn't show this error, and how it's shared among the steps is unknown.", "That check is of clean faces. Among spectators only two values were checked, water's binding among O on Ru and CO's barrier to burning among O on Rh (with 0.44 of a layer, against the measured 0.5), and the mean absolute error was 0.18 eV (20% of the mean size) in rev-vdW-DF2, 0.33 (37%) in r²SCAN+rVV10, 0.18 (21%) in optB88-vdW and 0.27 (30%) in RPBE. These are too few for a pass.", "A lower arrangement may exist. A fragment that is no step's reactant has seldom had such a start.", "Of 161 random states and tops on covered faces, a search twice as long from another seed found one lower by over 0.1 eV for 29 (18%), by 1.12 eV at most, and only a higher one for 25. It found one for 1 of the 2 that had none.", "In 14 random cases with no spin in the narrower cells, VASP's r²SCAN+rVV10 gave the saddles' heights over their two ends within 0.008 eV of this program's on average (1.0% of their mean size), and 0.04 eV at worst."], "outcome": "The top is a saddle that was converged on DFT's forces, with a negative curvature along its mode. DFT relaxations from its two sides gave the structures before and after it. Those could stop at 0.05 eV/Å, so either may be a shelf and no true minimum.", "top_above_the_reactants_eV": {"covered": {"rev-vdW-DF2": 0.67, "r²SCAN+rVV10": 0.72, "optB88-vdW": 0.65, "RPBE": 0.68, "range": "0.07 eV, 10% of their mean size (0.07 eV without RPBE)"}, "clean": {"rev-vdW-DF2": 0.38, "r²SCAN+rVV10": 0.42, "optB88-vdW": 0.35, "RPBE": 0.4}}, "top_above_the_free_molecule_eV": {"covered": {"rev-vdW-DF2": -4.1, "r²SCAN+rVV10": -4.53, "optB88-vdW": -3.82, "RPBE": -1.07, "range": "3.46 eV, 102% of their mean size (0.71 eV without RPBE)", "signs": "agree"}, "clean": {"rev-vdW-DF2": -4.79, "r²SCAN+rVV10": -5.32, "optB88-vdW": -4.5, "RPBE": -1.93}}, "rise_of_the_top_from_the_clean_face_eV": {"rev-vdW-DF2": 0.69, "r²SCAN+rVV10": 0.8, "optB88-vdW": 0.69, "RPBE": 0.86, "range": "0.17 eV, 22% of their mean size (0.11 eV without RPBE)", "signs": "agree"}, "entrance": "PET-MAD pressed the molecule through the layer onto the slab and lifted it off in several ways, and DFT relaxed only the highest point of the lowest one or two, with the height of its centre held and springs that keep its bonds from stretching far, which can raise it. A point whose layer then moved by over 0.8 Å is passed over, so the easiest way in may be lower. It lay 3.9 Å from the slab, and at -0.33 eV against the free molecule in rev-vdW-DF2. So no clear barrier over the gas was seen, but the potential may hide one further in. The layer moved by up to 0.3 Å in that relaxation, so a point further in may lie higher.", "rates": {"about": "By transition-state theory, at kT/h over the highest in free energy of the top and the two sides, with no tunnelling, diffusion or count of equivalent paths. Where two fragments meet, a constant is per site, and is to be multiplied by both coverages. The adsorbate's atoms vibrate harmonically on a rigid slab, with imaginary modes and those under 50 cm⁻¹ raised to that, which understates the entropy of what is loosely bound. They leave out the layer's own vibrations and the entropy of its arrangements. The products apart have no energy here, so no rise to them is counted.", "°C": [200, 300, 400], "forward": {"rev-vdW-DF2_zero_point_change_to_the_top_eV": -0.01, "rev-vdW-DF2_prefactor_over_the_top_at_300_°C_per_s": "6.2e+12", "log10_rate_constant_per_s": {"rev-vdW-DF2": [5.7, 6.9, 7.8], "r²SCAN+rVV10": [5.1, 6.5, 7.5], "optB88-vdW": [6.0, 7.2, 8.0], "RPBE": [5.6, 6.9, 7.8], "range": [0.9, 0.7, 0.5], "range_without_RPBE": [0.9, 0.7, 0.5]}}, "from_the_gas": {"about": "Of an ideal gas that is trapped at every collision, and then either leaves or takes this step, on 15 sites a nm². It assumes a free way to where the path begins, which may be a ready hole in the layer, so the real chance may be orders of magnitude lower.", "collisions_per_site_and_s_at_10_Pa": [5000.0, 4600.0, 4200.0], "log10_chance_per_collision_if_the_way_in_is_free": {"rev-vdW-DF2": [0.0, 0.0, 0.0], "r²SCAN+rVV10": [0.0, 0.0, 0.0], "optB88-vdW": [0.0, 0.0, 0.0], "RPBE": [0.0, 0.0, 0.0], "range": [0.0, 0.0, 0.0], "range_without_RPBE": [0.0, 0.0, 0.0]}}}, "in_rev-vdW-DF2": {"apart": {"Mo(CH2CHCH2)Cp(CO)2*": "Mo to 4 Mo; C to 3 Mo (×3); H to 1 Mo; C to 1 Mo; C to 2 Mo; O to 2 Mo (×2)"}, "along_the_path": {"before": {"eV_against_the_top_on_the_structures_mesh": -0.1, "parting_Mo1–C22_Å": 2.25, "bonded": "Mo to 4 Mo; C to 2 Mo (×3); H to 1 Mo; C to 3 Mo (×2); O to 1 Mo (×2)"}, "top": {"eV_against_the_top_on_the_structures_mesh": 0.0, "parting_Mo1–C22_Å": 2.61, "bonded": "Mo to 4 Mo; C to 2 Mo (×3); H to 1 Mo; C to 3 Mo (×2); O to 2 Mo; O to 1 Mo"}, "after": {"eV_against_the_top_on_the_structures_mesh": -0.09, "parting_Mo1–C22_Å": 3.24, "bonded": "Mo to 4 Mo; C to 2 Mo (×3); H to 1 Mo; C to 3 Mo (×2); O to 2 Mo"}}, "at_the_top": {"bonds_to_the_slab_Å": {"Mo1–Mo(s)": [2.63, 2.73, 2.95, 3.22], "C2–Mo(s)": [2.24, 2.45], "C5–Mo(s)": [2.44, 2.56], "C7–Mo(s)": [2.3, 2.31], "H8–Mo(s)": [2.07], "C20–Mo(s)": [2.17, 2.23, 2.28], "O21–Mo(s)": [2.16, 2.54], "C22–Mo(s)": [2.02, 2.2, 2.46], "O23–Mo(s)": [2.23]}, "own_bonds_Å": {"Mo1–C5": 2.51, "C2–C5": 1.5, "Mo1–H6": 2.16, "C5–C7": 1.48, "C7–H8": 1.14, "Mo1–C10": 2.32, "Mo1–C12": 2.35, "C10–C12": 1.43, "Mo1–C14": 2.38, "C12–C14": 1.42, "Mo1–C16": 2.34, "C14–C16": 1.43, "Mo1–C18": 2.33, "C10–C18": 1.43, "C16–C18": 1.43, "Mo1–C20": 2.09, "C20–O21": 1.35, "Mo1–C22": 2.61, "C22–O23": 1.28}, "bader_charge_e": -2.81, "bader_charges_e": {"Mo1": 0.94, "C2": -0.35, "C5": -0.28, "C7": -0.39, "C10": -0.15, "C12": -0.12, "C14": -0.13, "C16": -0.12, "C18": -0.14, "C20": -0.23, "O21": -1.07, "C22": 0.0, "O23": -1.11}, "work_function_eV": {"the_layer_alone": 3.69, "with_it": 3.44}, "wavenumbers_cm-1": "51i 73 86 89 142 145 157 163 174 232 250 265 270 301 315 330 337 343 348 404 412 423 445 469 483 517 581 584 630 661 785 793 797 811 817 822 875 891 921 963 994 997 1002 1038 1044 1056 1071 1077 1107 1136 1200 1242 1298 1338 1344 1354 1380 1404 1413 2478 2619 2771 2984 2998 3099 3126 3143 3147 3156", "to_the_nearest_spectators_Å": ["H13–H(l) 2.28", "O21–N(l) 2.93", "O23–N(l) 3.25"], "structure_Å": "Mo1 0.00 0.00 2.08; C2 -1.97 2.96 1.94; H3 -1.98 4.08 2.01; H4 -2.67 2.57 2.69; C5 -0.56 2.45 2.09; H6 -0.41 1.89 3.04; C7 0.56 3.35 1.76; H8 0.25 4.45 1.82; H9 1.45 3.26 2.39; C10 -1.01 -0.49 4.11; H11 -1.91 0.04 4.41; C12 -0.99 -1.71 3.35; H13 -1.86 -2.23 2.98; C14 0.37 -2.08 3.17; H15 0.74 -2.96 2.64; C16 1.19 -1.08 3.78; H17 2.28 -1.05 3.77; C18 0.34 -0.11 4.38; H19 0.66 0.77 4.93; C20 1.93 0.44 1.40; O21 3.21 0.43 1.84; C22 -2.53 0.15 1.43; O23 -3.39 -0.49 2.13; Mo(s) -2.01 1.62 0.15; Mo(s) -1.02 -0.99 -0.14; Mo(s) 0.70 1.76 0.11; Mo(s) 1.62 -1.02 -0.17; Mo(s) -2.82 4.18 -0.01; Mo(s) -0.07 4.38 -0.22; Mo(s) 3.35 1.50 -0.03; Mo(s) 4.34 -0.91 0.01; Mo(s) -3.72 -0.99 -0.02; H(l) -1.56 -4.36 2.24; N(l) 4.38 2.99 1.01; N(l) -6.22 0.79 1.20"}}, "doubts": ["Some of these results are doubtful; see the notes after them."], "notes_on_the_results": {"doubts": ["On PET-MAD 19 of 112 starts of Mo(CH2CHCH2)Cp(CO)2* on the clean face broke up, so it may split as it lands. Its state is only the lowest that stayed whole."]}, "run_times": ["a search for a fragment's layers with the learned potential PET-MAD (158 atoms): 1,638 s on 16 vCPUs (AMD EPYC).", "anneals by molecular dynamics, and relaxations with a learned potential, and not DFT (116 atoms): 90 s on one shared H100.", "relaxations with a learned potential, and not DFT (116 atoms): 1 s on one shared H100.", "rev-vdW-DF2 relaxation of a slab in our DFT code, 4 runs (116 atoms): 128 to 155 s each on 16 vCPUs (AMD EPYC).", "rev-vdW-DF2 single point on a slab in our DFT code, with a search for lower electronic states, 3 runs (116 atoms): 83 to 622 s each on 16 vCPUs (AMD EPYC).", "a search for a fragment's poses with the learned potential PET-MAD (123 atoms): 1,533 s on 16 vCPUs (AMD EPYC).", "a search for a step's saddles with the learned potential PET-MAD, 2 runs (123 to 139 atoms): 1,492 to 4,895 s each on 16 vCPUs (AMD EPYC, Intel Xeon).", "a search for a fragment's poses among spectators with the learned potential PET-MAD (139 atoms): 2,798 s on 16 vCPUs (AMD EPYC).", "rev-vdW-DF2 search for a saddle and its ends in our DFT code, with the learned potential PET-MAD choosing the steps (139 atoms): 4,104 s on 16 vCPUs (Intel Xeon).", "r²SCAN+rVV10 single point on a slab in our DFT code, with a search for lower electronic states, 2 runs (116 to 139 atoms): 386 to 463 s each on 16 vCPUs (AMD EPYC).", "optB88-vdW single point on a slab in our DFT code, with a search for lower electronic states, 2 runs (116 to 139 atoms): 137 to 154 s each on 16 vCPUs (AMD EPYC).", "RPBE single point on a slab in our DFT code, with a search for lower electronic states, 2 runs (116 to 139 atoms): 80 to 105 s each on 16 vCPUs (AMD EPYC).", "a run of our DFT code that needed more memory (139 atoms): 355 s on 16 vCPUs (AMD EPYC).", "rev-vdW-DF2 single point on a slab in our DFT code, with a search for lower electronic states (139 atoms): 520 s on 32 vCPUs (Intel Xeon).", "rev-vdW-DF2 force constants of an adsorbate by finite differences in our DFT code, 4 runs (139 atoms): 1,968 to 2,752 s each on 16 vCPUs (Intel Xeon)."]}